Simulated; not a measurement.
{"formula": "AgAlSe2", "space_group": "P3m1", "property": "spin–orbit splittings at the band edges", "method": {"name": "r²SCAN with spin–orbit coupling", "program": "dft", "known_error": "In our tests on 11 semiconductors with no atom heavier than tellurium, r²SCAN's split-off energies were typically 5% under the measured ones (in Carrier and Wei, arXiv:cond-mat/0403409), while its gaps are usually too narrow, and its spin splittings have had only one test against measurement (Sakano et al., arXiv:1205.3005)."}, "notes": ["The bands, and so the gap, were made self-consistent with spin–orbit coupling, with no atom moved.", "Coordinates of k are in the reciprocal axes of the conventional cell.", "The remaining notes are on the crystal's structure and ground state.", "r²SCAN puts Cu's and Ag's filled d levels too high, so such a compound's gap is typically 0.6 to 1.1 eV too narrow, and can close."], "values": {"r²SCAN_gap_without_the_coupling_eV": 1.47, "r²SCAN_gap_with_the_coupling_eV": 1.45, "valence_top_at": "near k = (0, 0.14, 0.08)", "conduction_bottom_at": "Γ", "valence_spin_splitting_meV": 10, "conduction_spin_splitting_meV": 0, "conduction_spin_splitting_coefficient_α_eV_Å": "under 0.05"}, "measured": ["Measured on AgAlSe2 (I-42d): band gap 2.55 eV.", "Measured on AgAlSe2 (chalcopyrite, I-42d): band gap 2.55 eV."], "structure": {"cell": {"a": 3.724, "c": 7.131}, "sites": [["Ag", "1a", 0, 0, 0], ["Al", "1b", "1/3", "2/3", 0.4596], ["Se", "1a", 0, 0, 0.6438], ["Se", "1c", "2/3", "1/3", 0.2499]], "relaxed_in": "r²SCAN", "starting_structure": "a calculated one from the Alexandria database"}, "ground_state": {"method": "r²SCAN", "program": "dft", "energy_above_hull_meV_per_atom": 96, "magnetic_order": "none"}, "notes_on_the_results": {"notes": ["Without the coupling, neither edge is a threefold level that lies clear of the other bands, so no split-off energy is given.", "Spins at the valence edge: the band's two branches lie 9.6 meV apart. The edge is a valley away from the k-points at which time reversal makes them meet, so it has no linear coefficient.", "Spins at the conduction edge: the band's two branches lie within 1 meV of each other. Near Γ they have no splitting that is linear in k, or one with a coefficient under 0.05 eV Å. The fit gives about 0.033, which is too small to be resolved here.", "The remaining notes are on the crystal's structure and ground state.", "The crystal lies 96 meV per atom above another structure of this formula, a measured one (COD 1509160) in space group I-42d."]}, "run_times": {"this_property": ["r²SCAN+SOC single point with band energies (4 atoms, 144 k-points, with a search for the band edges over many further k-points): 8 s on 16 vCPUs (AMD EPYC)."]}}